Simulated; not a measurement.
{"formula": "AgZn3GaS5", "space_group": "P1", "property": "large polarons", "method": {"name": "r²SCAN, by Fröhlich's model and Feynman's solution of it, from the band masses, the Born charges and the vibrations at Γ", "program": "dft", "known_error": "In our tests on six simple semiconductors and halides, the electrons' coupling lay within 20% of the value that follows from measurements in five (listed by Devreese, arXiv:cond-mat/0004497) and was half of it in CuCl (whose measured phonon we took from memory), and holes, edges of d or f bands and compounds of Pb, Bi or Po weren't tested."}, "notes": ["Masses are in electron masses, at the polar phonons' energy from each band edge, and α is the Fröhlich coupling. The model leaves out short-range forces, which can trap a carrier whatever its α.", "The remaining notes are on the crystal's structure and ground state.", "r²SCAN puts Cu's and Ag's filled d levels too high, so such a compound's gap is typically 0.6 to 1.1 eV too narrow, and can close."], "structure": {"cell": {"a": 6.339, "b": 6.667, "c": 10.193, "alpha": 70.97, "beta": 90, "gamma": 89.96}, "sites": [["Ag", "1a", 0, 0, 0], ["Ag", "1a", 0.4981, 0.1329, 0.4015], ["Zn", "1a", 0.0056, 0.7866, 0.407], ["Zn", "1a", 0.0064, 0.4077, 0.1982], ["Zn", "1a", 0.497, 0.3434, 0.9973], ["Zn", "1a", 0.5087, 0.9243, 0.8072], ["Zn", "1a", 0.512, 0.5241, 0.6027], ["Zn", "1a", 1.0029, 0.596, 0.8029], ["Ga", "1a", 0.0052, 0.1915, 0.6002], ["Ga", "1a", 0.5057, 0.7268, 0.2027], ["S", "1a", 0.1007, 0.1283, 0.4016], ["S", "1a", 0.1356, 0.5154, 0.6051], ["S", "1a", 0.1349, 0.3567, 1.0011], ["S", "1a", 0.1393, 0.9303, 0.784], ["S", "1a", 0.1457, 0.7206, 0.2161], ["S", "1a", 0.6025, 0.9985, 0.0085], ["S", "1a", 0.6338, 0.6, 0.7976], ["S", "1a", 0.6369, 0.7737, 0.4], ["S", "1a", 0.6377, 0.4181, 0.1877], ["S", "1a", 0.6456, 0.1926, 0.6179]], "relaxed_in": "r²SCAN", "starting_structure": "a calculated one from the Materials Project"}, "values": {"electron_frohlich_coupling": 0.495, "electron_polaron_binding_meV": 20, "electron_polaron_mass_m_e": 0.22, "hole_frohlich_coupling": 1.33, "hole_polaron_binding_meV": 54, "hole_polaron_mass_m_e": 2.0, "mean_longitudinal_polar_phonon_meV": 40}, "ground_state": {"method": "r²SCAN", "program": "dft", "energy_above_hull_meV_per_atom": 13, "magnetic_order": "none"}, "notes_on_the_results": {"notes": ["ε∞ is 5.70 and ε₀ is 8.65, and 1/ε∞ − 1/ε₀, as a mean over directions, is 0.0600. The longitudinal polar modes that screen most lie between 33 and 47 meV.", "Electrons, at Γ: the conductivity mass is 0.20, and α uses ⟨√m⟩² = 0.20. Summed over the polar modes, α is 0.49, and with a mean phonon of 40 meV the length √(ħ/2mω) is 22.0 Å. The polaron is bound by 19.9 meV, and its mass is 0.22.", "Holes, at Γ: the conductivity mass is 1.4, and α uses ⟨√m⟩² = 1.4. Summed over the polar modes, α is 1.33, and with a mean phonon of 40 meV the length √(ħ/2mω) is 8.2 Å. The polaron is bound by 53.9 meV, and its mass is 2.0. With the band's anisotropy, the coupling adds to the polaron's mass, to first order, as α = 1.84 would in a round band. By direction and band, the masses run from about 0.25 to 5.0 or more, so one mass stands for them only roughly.", "Each band within 0.12 eV of an edge is calculated out to 0.4 Å⁻¹ from it, and interpolated smoothly between the calculated directions. The conductivity mass is from the carriers' mean squared speed in those bands, by Boltzmann's weights. Their kT is set to two fifths of the phonons' energy, so that a parabolic band's current would be carried at that energy.", "For the coupling and the range of masses, a band is taken as a parabola in each direction, which understates α and the polaron's mass where it flattens further out. Where it doesn't reach the phonons' energy, the parabola is fitted where it comes nearest to that, and is rough. In the coupling, a split-off band counts by its Boltzmann factor at 300 K, or is left out if it's over 0.04 eV away and flat in some direction. A polaron's mass is the conductivity mass times the factor that Feynman's whole solution gives for the ellipsoid that best fits its band."]}, "run_times": {"this_property": ["r²SCAN DFPT Γ-point phonons, permittivity and Born charges with their ground state (20 atoms, 36 k-points, further k-points of its own for the field's response): 3.8 min on 16 vCPUs (AMD EPYC).", "r²SCAN single point with band energies (20 atoms, 24 k-points, bands at 189 k-points): 51 s on 16 vCPUs (AMD EPYC).", "Together these used 75 vCPU-minutes."]}}